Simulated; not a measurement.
{"formula": "Co19Si8B4", "space_group": "C2", "property": "electric field gradients and quadrupole couplings", "method": {"name": "r²SCAN", "program": "dft", "known_error": "In our tests on 74 crystals, none a known magnet or with a U, 83 quadrupole couplings lay typically 10% from the measured ones, but small ones can be far off, and in four salts with nearly degenerate d orbitals Fe's Mössbauer splittings were mostly 1.6 to 3 times too large."}, "notes": ["The gradients are for atoms at rest. Vzz is the tensor's principal value of largest size. A coupling is the size of eQVzz/h, for the isotope's tabulated quadrupole moment Q (Stone, IAEA, INDC(NDS)-0833, 2021). A site's number counts its element's sites in the structure's order.", "The gradients are those of the magnetic state, whose order, uneven filling of the orbitals or slight distortion can give a site a gradient or an asymmetry that the structure's symmetry forbids. Where it makes a site's atoms differ, the largest is given. An NQR line leaves out the hyperfine field of that order, which would split it.", "The remaining notes are on the crystal's structure and ground state.", "r²SCAN can give a metal moments that are too large, or that the real one lacks, and can choose the wrong order."], "structure": {"cell": {"a": 9.507, "b": 8.533, "c": 8.422, "beta": 116.12}, "sites": [["Co", "2a", 0, 0, 0], ["Co", "4c", -0.0017, 0.0002, 0.7172], ["Co", "4c", 0.0737, 0.7028, 0.4093], ["Co", "4c", 0.0738, 0.2962, 0.6652], ["Co", "4c", 0.0776, 0.2933, 0.1632], ["Co", "4c", 0.0774, 0.7071, 0.9123], ["Co", "4c", 0.2028, 0.4256, 0.4787], ["Co", "4c", 0.2029, 0.5733, 0.2237], ["Co", "4c", 0.2069, 0.423, 0.9792], ["Co", "4c", 0.2072, 0.5778, 0.7272], ["Si", "4c", 0.1617, 0.1617, 0.9469], ["Si", "4c", 0.1626, 0.8373, 0.2122], ["Si", "4c", 0.1626, 0.1623, 0.4846], ["Si", "4c", 0.1613, 0.8385, 0.6781], ["B", "2a", 0, 0.499, 0], ["B", "2b", 0, 0.5008, 0.5], ["B", "4c", 0.0032, 0.4998, 0.7546]], "relaxed_in": "r²SCAN", "starting_structure": "a calculated one from the Materials Project"}, "values": {"sites": {"Co1": {"Vzz_1e21_V_per_m2": -7.68, "asymmetry": 0.03, "isotope": "59Co", "quadrupole_coupling_size_MHz": 78.0, "highest_NQR_line_MHz": 16.7}, "Co2": {"Vzz_1e21_V_per_m2": 5.16, "asymmetry": 0.57, "isotope": "59Co", "quadrupole_coupling_size_MHz": 52.4, "highest_NQR_line_MHz": 10.9}, "Co3": {"Vzz_1e21_V_per_m2": 1.33, "asymmetry": 0.63, "isotope": "59Co", "quadrupole_coupling_size_MHz": 13.5, "highest_NQR_line_MHz": 2.77}, "Co4": {"Vzz_1e21_V_per_m2": -1.8, "asymmetry": 0.74, "isotope": "59Co", "quadrupole_coupling_size_MHz": 18.3, "highest_NQR_line_MHz": 3.69}, "Co5": {"Vzz_1e21_V_per_m2": 2.95, "asymmetry": 0.53, "isotope": "59Co", "quadrupole_coupling_size_MHz": 30.0, "highest_NQR_line_MHz": 6.23}, "Co6": {"Vzz_1e21_V_per_m2": 2.92, "asymmetry": 0.33, "isotope": "59Co", "quadrupole_coupling_size_MHz": 29.7, "highest_NQR_line_MHz": 6.29}, "Co7": {"Vzz_1e21_V_per_m2": 1.3, "asymmetry": 0.48, "isotope": "59Co", "quadrupole_coupling_size_MHz": 13.2, "highest_NQR_line_MHz": 2.77}, "Co8": {"Vzz_1e21_V_per_m2": -1.94, "asymmetry": 0.6, "isotope": "59Co", "quadrupole_coupling_size_MHz": 19.8, "highest_NQR_line_MHz": 4.07}, "Co9": {"Vzz_1e21_V_per_m2": 2.42, "asymmetry": 0.44, "isotope": "59Co", "quadrupole_coupling_size_MHz": 24.6, "highest_NQR_line_MHz": 5.17}, "Co10": {"Vzz_1e21_V_per_m2": 2.94, "asymmetry": 0.62, "isotope": "59Co", "quadrupole_coupling_size_MHz": 29.9, "highest_NQR_line_MHz": 6.14}, "Si1": {"Vzz_1e21_V_per_m2": 2.43, "asymmetry": 0.37}, "Si2": {"Vzz_1e21_V_per_m2": 2.42, "asymmetry": 0.03}, "Si3": {"Vzz_1e21_V_per_m2": 4.2, "asymmetry": 0.15}, "Si4": {"Vzz_1e21_V_per_m2": 4.07, "asymmetry": 0.01}, "B1": {"Vzz_1e21_V_per_m2": 0.74, "asymmetry": 0.44, "Vzz_axis": "along c (towards a neighbouring B)", "isotope": "11B", "quadrupole_coupling_size_MHz": 0.722, "highest_NQR_line_MHz": 0.373}, "B2": {"Vzz_1e21_V_per_m2": 0.81, "asymmetry": 0.1, "Vzz_axis": "towards a neighbouring B", "isotope": "11B", "quadrupole_coupling_size_MHz": 0.791, "highest_NQR_line_MHz": 0.396}, "B3": {"Vzz_1e21_V_per_m2": 0.76, "asymmetry": 0.29, "Vzz_axis": "along c (towards a neighbouring B)", "isotope": "11B", "quadrupole_coupling_size_MHz": 0.748, "highest_NQR_line_MHz": 0.379}}}, "ground_state": {"method": "r²SCAN", "program": "dft", "energy_above_hull_meV_per_atom": 0, "magnetic_order": "ferromagnetic"}, "notes_on_the_results": {"notes": ["By Löwdin's projections, B1's p orbital along the axis of Vzz holds 0.80 electrons, and the two across it 0.99 each on average; B2's p orbital along the axis of Vzz holds 0.80 electrons, and the two across it 1.00 each on average; B3's p orbital along the axis of Vzz holds 0.80 electrons, and the two across it 1.00 each on average. These counts move charge from anions to cations, so they compare only between sites with like neighbours, and to about 0.03 electron. In our tests an imbalance of under 0.2 electron followed the gradient poorly.", "At Co1, Co2, Co3, Co4, Co5, Co6, Co7, Co8, Co9, Co10, Si1, Si2, Si3 and Si4, a coarser mesh of k-points may change the gradient by up to a quarter, or by 0.04 × 10²¹ V/m² where it is small."]}, "run_times": {"this_property": ["r²SCAN single point with electric field gradients, 2 runs (31 atoms, spin-polarised): 4.1 min (175 k-points) and 6.8 min (324 k-points) on 16 vCPUs (AMD EPYC).", "r²SCAN single point (31 atoms, 360 k-points, spin-polarised): 7.4 min on 16 vCPUs (AMD EPYC).", "Together these used 4.9 vCPU-hours."]}}